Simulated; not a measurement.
{"formula": "Mn2FeMoO6", "space_group": "P1", "property": "electric field gradients and quadrupole couplings", "method": {"name": "r²SCAN+U (U = 1.7 eV on Mn, 2.5 eV on Fe and 2.7 eV on Mo)", "program": "dft", "known_error": "In our tests on 74 crystals, none a known magnet or with a U, 83 quadrupole couplings lay typically 10% from the measured ones, but small ones can be far off, and in four salts with nearly degenerate d orbitals Fe's Mössbauer splittings were mostly 1.6 to 3 times too large."}, "notes": ["The gradients are for atoms at rest. Vzz is the tensor's principal value of largest size. A coupling is the size of eQVzz/h, for the isotope's tabulated quadrupole moment Q (Stone, IAEA, INDC(NDS)-0833, 2021). A site's number counts its element's sites in the structure's order.", "The gradients are those of the magnetic state, whose order, uneven filling of the orbitals or slight distortion can give a site a gradient or an asymmetry that the structure's symmetry forbids. Where it makes a site's atoms differ, the largest is given. An NQR line leaves out the hyperfine field of that order, which would split it.", "The remaining notes are on the crystal's structure and ground state.", "The gap in r²SCAN+U may be too narrow, but a U on Mo or W can also open a gap in a crystal that is really a metal.", "r²SCAN+U can choose the wrong magnetic order, or give one to a crystal that really has none.", "With a U, an order of the d orbitals can distort a crystal far more than it really does."], "caution": "Some of these results are doubtful; see the notes after them.", "values": {"sites": {"Mn1": {"Vzz_1e21_V_per_m2": 4.23, "asymmetry": 0.17, "Vzz_axis": "at 63° to its shortest bond (to O)", "isotope": "55Mn", "quadrupole_coupling_size_MHz": 33.8, "highest_NQR_line_MHz": 10.1}, "Mn2": {"Vzz_1e21_V_per_m2": -3.15, "asymmetry": 0.89, "Vzz_axis": "at 18° to its shortest bond (to O)", "isotope": "55Mn", "quadrupole_coupling_size_MHz": 25.1, "highest_NQR_line_MHz": 6.77}, "Fe": {"Vzz_1e21_V_per_m2": 4.2, "asymmetry": 0.35}, "Mo": {"Vzz_1e21_V_per_m2": 10.4, "asymmetry": 0.01, "isotope": "95Mo", "quadrupole_coupling_size_MHz": 5.52, "highest_NQR_line_MHz": 1.66}, "O1": {"Vzz_1e21_V_per_m2": 3.79, "asymmetry": 0.45, "isotope": "17O", "quadrupole_coupling_size_MHz": 2.34, "highest_NQR_line_MHz": 0.678}, "O2": {"Vzz_1e21_V_per_m2": 3.66, "asymmetry": 0.64, "isotope": "17O", "quadrupole_coupling_size_MHz": 2.27, "highest_NQR_line_MHz": 0.637}, "O3": {"Vzz_1e21_V_per_m2": -3.88, "asymmetry": 0.81, "isotope": "17O", "quadrupole_coupling_size_MHz": 2.4, "highest_NQR_line_MHz": 0.655}, "O4": {"Vzz_1e21_V_per_m2": -3.99, "asymmetry": 0.88, "isotope": "17O", "quadrupole_coupling_size_MHz": 2.47, "highest_NQR_line_MHz": 0.666}, "O5": {"Vzz_1e21_V_per_m2": -1.79, "asymmetry": 0.37, "isotope": "17O", "quadrupole_coupling_size_MHz": 1.11, "highest_NQR_line_MHz": 0.324}, "O6": {"Vzz_1e21_V_per_m2": -3.01, "asymmetry": 1.0, "isotope": "17O", "quadrupole_coupling_size_MHz": 1.86, "highest_NQR_line_MHz": 0.493}}}, "structure": {"cell": {"a": 5.227, "b": 5.237, "c": 5.523, "alpha": 90.73, "beta": 118.04, "gamma": 119.35}, "sites": [["Mn", "1a", 0, 0, 0], ["Mn", "1a", 0.001, 0.4873, 0.5046], ["Fe", "1a", 0.4539, 0.2217, 0.6693], ["Mo", "1a", 0.4357, 0.7104, 0.1523], ["O", "1a", 0.2652, 0.3296, 0.8562], ["O", "1a", 0.2646, 0.428, 0.35], ["O", "1a", 0.5112, 0.071, 0.3602], ["O", "1a", 0.5166, 0.9303, 0.8625], ["O", "1a", 0.8862, 0.8158, 0.3556], ["O", "1a", 0.9313, 0.5858, 0.8676]], "relaxed_in": "r²SCAN+U (U = 1.7 eV on Mn, 2.5 eV on Fe and 2.7 eV on Mo)", "starting_structure": "a calculated one from the Open Quantum Materials Database"}, "ground_state": {"method": "r²SCAN+U", "program": "dft", "energy_above_hull_meV_per_atom": 68, "magnetic_order": "ferrimagnetic"}, "notes_on_the_results": {"notes": ["By Löwdin's projections, Mn1's d orbitals hold 5.23 electrons, and dxy + dx²−y² − (dxz + dyz)/2 − dz² is +0.02, with z along the axis of Vzz; Mn2's d orbitals hold 5.24 electrons, and dxy + dx²−y² − (dxz + dyz)/2 − dz² is −0.02, with z along the axis of Vzz. These counts move charge from anions to cations, so they compare only between sites with like neighbours, and to about 0.03 electron. A positive imbalance makes Vzz more positive, but uneven p orbitals, which aren't counted, often outweigh it.", "Where the asymmetry is near 1, Vzz's sign and axis say little.", "The remaining notes are on the crystal's structure and ground state.", "The crystal's relaxation began in space group R3 with 10 atoms in the primitive cell, and didn't keep that symmetry.", "In rougher runs, whose k-points may differ, another magnetic order has nearly the lowest one's energy, and a gap in r²SCAN+U that is about 0.4 eV wider.", "The electrons with a U may settle in several states, and this is the lowest that a search found in this cell."]}, "run_times": {"this_property": ["r²SCAN+U single point with electric field gradients (10 atoms, 7×7×7 k-mesh, spin-polarised): 47 s on 16 vCPUs (AMD EPYC).", "r²SCAN+U single point (10 atoms, 7×7×7 k-mesh, spin-polarised): 54 s on 16 vCPUs (AMD EPYC).", "Together these used 27 vCPU-minutes."]}}